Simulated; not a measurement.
{"formula": "ZrTi2AgC", "space_group": "P4/mmm", "property": "orbital make-up of the electronic states", "method": {"name": "r²SCAN, with Löwdin's projections of the states", "program": "our DFT code", "known_error": "In our tests on 61 crystals, our DFT code and VASP agreed within 0.05 eV on a centre and 1 point on a share nine times in ten, but another choice of orbitals often changes a share by 10 to 60% of itself, and typically moves a centre by 0.1 eV, or by 0.3 for an early metal's d and 0.7 for a metal's p."}, "notes": ["Our DFT code projects the states on free atoms' orbitals, made orthogonal by Löwdin's method, and our own script averages over energy, so counts and shares are approximate.", "A shell's centre is the mean energy of the middle 80% of its filled states, over all its element's atoms, and its marks are the means around their 10% and 90% points. Its count includes its share of the bonds, so a formally empty shell has one too.", "Energies are from the Fermi level, and states are counted down to −12 eV, or −17 for Zr 4d, Ti 3d and C 2p. A shell may have gaps between its marks, so its centre is a mean and needn't be a level. Weight in a distant band can pull a mark far out, and the centre too.", "Densities of states are of both spins, and are converged to about 5%, except beside narrow peaks and in dips. Those at the Fermi level are averaged over about 0.1 eV, so beside a steep edge they take in its tail.", "The rest of the states lies in shells that aren't named, such as most elements' outer s, or in no orbital, as between the atoms. Most metals' empty p shells aren't projected on, so their neighbours' counts and shares take in part of that weight."], "structure": {"cell": {"a": 4.218, "c": 4.499}, "sites": [["Zr", "1a", 0, 0, 0], ["Ti", "2e", 0, 0.5, 0.5], ["Ag", "1c", 0.5, 0.5, 0], ["C", "1b", 0, 0, 0.5]], "relaxed_in": "r²SCAN", "starting_structure": "a calculated one from the Alexandria database"}, "values": {"filled_shells": {"Zr 4d": {"electrons_per_atom": 3.1, "centre_eV": -2.21, "lower_mark_eV": -6.2, "upper_mark_eV": -0.4}, "Ti 3d": {"electrons_per_atom": 2.8, "centre_eV": -1.75, "lower_mark_eV": -5.2, "upper_mark_eV": -0.3}, "Ag 4d": {"electrons_per_atom": 9.7, "centre_eV": -4.95, "lower_mark_eV": -5.3, "upper_mark_eV": -4.3}, "C 2p": {"electrons_per_atom": 3.4, "centre_eV": -3.44, "lower_mark_eV": -5.1, "upper_mark_eV": -1.9}}, "states_at_the_fermi_level_per_eV_per_atom": 0.53, "mean_states_per_eV_per_atom_in_ranges_from_the_fermi_level": {"−1.5 to 0 eV": 0.82, "−0.3 to 0 eV": 0.51, "0 to 0.3 eV": 0.6, "0 to 1.5 eV": 0.87}, "shares_at_the_fermi_level_percent": {"Ti 3d": 60, "Zr 4d": 22, "Ag 4d": 5, "C 2p": 2, "the rest": 10}, "states_at_the_fermi_level_per_eV_per_atom_of_its_element": {"Zr 4d": 0.59, "Ti 3d": 0.8, "Ag 4d": 0.13, "C 2p": 0.054}}, "ground_state": {"method": "r²SCAN", "program": "our DFT code", "energy_above_hull_meV_per_atom": 91, "magnetic_order": "none"}, "notes_on_the_results": {"notes": ["Within 1.5 eV of the Fermi level the density of states, per eV and atom and averaged over about 0.1 eV, is highest (1.54) at +1.30 eV. Within 1.5 eV of the Fermi level it is lowest (0.48) at −0.15 eV."]}, "run_times": {"this_property": ["Our DFT code, r²SCAN single point with density of states (5 atoms, 648 k-points, 3,840-point k-mesh for the density of states): 38 s on 4 vCPUs (Intel Xeon)."]}}